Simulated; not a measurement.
{"formula": "SrMgP3O2N5", "space_group": "P2_1/c", "property": "point defect", "of": {"defect": "Mn on Mg's site"}, "method": {"name": "r²SCAN supercell at one k-point, searched from several starting structures in PBEsol, relaxed in VASP, given its energies by single points in our DFT code, corrected for its size, and set against HSE06's band edges", "program": "VASP 6.6.1 for the supercells' structures, with our DFT code for their energies, our DFT code for the band edges and the permittivity, and pydefect 0.10.1 for the correction", "known_error": "Twenty-nine levels of Ti to Cu, nearly all in tetrahedral semiconductors, were 0.2 eV from measured ones on average, but both in gaps of over 3.5 eV were 0.8 too high; formation energies were 0.5 eV off for Schottky and Frenkel pairs, nearly all in halides, and a like calculation of neutral oxygen vacancies was 0.8 eV off. All those tests but the oxygen vacancies' had VASP's energies for the supercells, and not our DFT code's. The cells weren't relaxed again in our DFT code, which would usually change the energies only slightly. A capture's relaxation and emission peak are more sensitive to that."}, "notes": ["Charges from +3 to −3 were calculated, in a supercell of 96 atoms whose images lie 9.6 Å apart. There, at one mean-value k-point, away from Γ, VASP relaxed 42 defect structures with PBEsol, and then, with r²SCAN, the best at each charge that the defect held. A relaxation stops, often at its first step in the second functional, once it is predicted to gain under 4 meV more in the first or 8 meV in the second, and that gain is counted. One that runs out of steps may have up to 50 meV left. The size correction (after Kumagai and Oba) uses a static permittivity of 9.3 to 10.6 by axis.", "The remaining notes are on the crystal's structure and ground state.", "The gap in r²SCAN is typically 20 to 30% too narrow, by our tests."], "caution": "Some of these results are doubtful; see the notes after them.", "structure": {"cell": {"a": 6.942, "b": 6.622, "c": 13.954, "beta": 118.42}, "sites": [["Sr", "4e", 0.0188, 0.2457, 0.3935], ["Mg", "4e", 0.4797, 0.0065, 0.115], ["P", "4e", 0.2242, 0.2406, 0.7102], ["P", "4e", 0.2408, 0.7245, 0.9116], ["P", "4e", 0.4366, 0.5172, 0.1195], ["O", "4e", 0.2125, 0.0917, 0.1298], ["O", "4e", 0.2788, 0.55, 0.4502], ["N", "4e", 0.0142, 0.6997, 0.7992], ["N", "4e", 0.2295, 0.5822, 0.0029], ["N", "4e", 0.3243, 0.0239, 0.6971], ["N", "4e", 0.3911, 0.2046, 0.3381], ["N", "4e", 0.4478, 0.6889, 0.8898]], "relaxed_in": "r²SCAN", "starting_structure": "a calculated one from the Materials Project"}, "values": {"host_band_gap_eV": 5.62, "stable_charges": [2, 1, 0, -1, -3], "transition_levels": [{"charges": "+2/+1", "above_valence_band_eV": 0.14, "below_conduction_band_eV": 5.47}, {"charges": "+1/0", "above_valence_band_eV": 1.51, "below_conduction_band_eV": 4.1}, {"charges": "0/-1", "above_valence_band_eV": 4.98, "below_conduction_band_eV": 0.63}, {"charges": "-1/-3", "above_valence_band_eV": 5.34, "below_conduction_band_eV": 0.28}], "formation_energy_with_fermi_level_at_valence_band_top_eV": {"+2": -0.72, "+1": -0.57, "0": 0.94, "-1": 5.92, "-2": 11.9, "-3": 16.6}, "formation_energy_with_fermi_level_in_mid_gap_eV": 0.94, "growth_for_these_energies": {"favours_the_defect": "most", "chemical_potentials_from_elements_at_0_K_eV": {"Mn": -0.91, "Mg": -2.05}, "in_equilibrium_with": ["N₂ gas at 1000 K and 1 bar", "solid SrP₂N₄ from the Materials Project", "solid Sr₃(PO₄)₂ from the Materials Project", "solid MnP from the Materials Project", "solid MnP₄ from the Materials Project"]}, "unpaired_electrons": {"+2": 3, "+1": 4, "0": 5, "-1": 4, "-3": 4}, "capture_of_a_carrier": {"charge_before": 1, "captures": "electron", "zero_phonon_line_eV": 4.1, "relaxation_energy_eV": 1.08, "mean_phonon_energy_meV": 84, "huang_rhys_factor": null, "classical_barrier_to_nonradiative_capture_eV": null, "emission_peak_if_radiative_eV": 3.03, "emission_width_at_300_K_eV": 0.74}}, "ground_state": {"method": "r²SCAN", "program": "our DFT code", "energy_above_hull_meV_per_atom": 0, "magnetic_order": "none"}, "notes_on_the_results": {"notes": ["Aligned by the mean electrostatic potential, HSE06's valence-band top lies 0.65 eV below r²SCAN's, and its conduction-band bottom 0.20 eV above r²SCAN's, whose gap is 4.77 eV with the supercell's settings. Unless it is said below, a deep level stays put while those edges move, so its depth changes by that edge's shift.", "The formation energies and levels are from single points in our DFT code with r²SCAN, at the same k-point, on the structures that VASP relaxed: the perfect cell's and the defect's at charges of +3, +2, +1, 0, −1, −2 and −3. The elements' energies are our DFT code's too, as the chemical potentials are. The structures, the spins, the orbitals that decide which states count and the relaxation that follows a capture are VASP's. So are r²SCAN's own gap and band edges above, and the energy by which the perfect crystal traps a carrier, which therefore compares only roughly with the energies here.", "The level (−1/−3) takes more than one electron at once (negative U), and there the charge −2 lies 0.64 eV higher.", "At a charge of +2, with three unpaired electrons and 90% of the atoms' spin on one Mn, it has 3 O at 1.92 to 2.12 Å and 3 N at 1.98 to 2.11 Å, where Mg had 3 O at 2.04 to 2.27 Å and 3 N at 2.09 to 2.32 Å. At a charge of +1, with four unpaired electrons and 93% of the atoms' spin on one Mn, it has 3 N at 2.02 to 2.11 Å and 3 O at 2.08 to 2.35 Å, where Mg had 3 O at 2.04 to 2.27 Å and 3 N at 2.09 to 2.32 Å. At a charge of 0, with five unpaired electrons and 96% of the atoms' spin on one Mn, it has 3 O at 2.10 to 2.41 Å and 3 N at 2.12 to 2.30 Å, where Mg had 3 O at 2.04 to 2.27 Å and 3 N at 2.09 to 2.32 Å. At a charge of −1, with four unpaired electrons and 96% of the atoms' spin on one Mn, it has 2 O at 2.14 to 2.26 Å and 3 N at 2.20 to 2.27 Å, where Mg had 3 O at 2.04 to 2.27 Å and 3 N at 2.09 to 2.32 Å (of which 1 O is now 2.65 Å away), and lies 0.3 Å off the site. At a charge of −3, with four unpaired electrons and 94% of the atoms' spin on one Mn, it has 3 N at 1.99 to 2.34 Å, 1 P at 2.34 Å and 1 O at 2.36 Å, where Mg had 3 O at 2.04 to 2.27 Å and 3 N at 2.09 to 2.32 Å (of which 2 O are now 2.79 to 3.03 Å away), and lies 0.8 Å off the site, and one N atom has moved 1.2 Å off its site.", "At a charge of +1 the defect can capture an electron from the conduction-band bottom, which frees 4.10 eV. The atoms then move, by 2.5 amu^½ Å in mass-weighted distance, and give 1.08 eV to phonons, so the emission peaks at 3.03 eV. Of that relaxation, 0.31 eV is the correction for the cell's size, mostly for the ions' polarisation beyond it. The motion and its forces are only those within the cell. By the forces that set off that motion, the phonons' mean energy is 84 meV. That makes the band 0.71 eV wide at half its height in the cold, and 0.74 eV at 300 K. The classical barrier to capture and the Huang–Rhys factor are too sensitive to the small forces that were left on the initial structure to be given. Any error in HSE06's gap passes into these energies. Stiff modes rule the phonons' mean energy, so a Huang–Rhys factor made from it would be a lower bound. This isn't the light of a transition within Mn's own d or f shells, which wasn't calculated. The electron is taken from its band's edge, though by this method it first traps itself in this crystal, by 0.66 eV, which would lower the zero-phonon line by as much. In our tests in GaN, this method's emission peaks were 0.15 to 0.9 eV too low.", "Where Mn has a partly filled d or f shell, its levels are less sure, since r²SCAN misplaces such a shell. That near the valence-band top, and at so high a charge, (+2/+1) may not lie in the gap at all, given the error of the correction for the cell's size. That near the conduction-band bottom, and at so high a charge, (−1/−3) may not lie in the gap at all, given the error of the correction for the cell's size.", "With the Fermi level at the valence-band top, the formation energy is 1.35 eV at a charge of +3. By these runs that charge is never stable, and in a larger cell the defect may not keep it.", "N₂ and O₂ are taken as no richer than at 1000 K and 1 bar, and all else is at 0 K. With the Fermi level less than 0.57 eV above the valence-band top, or less than 0.08 eV below the conduction-band bottom, its energy is below zero, so it would form until it had pushed the Fermi level back.", "The level (+2/+1) lies inside r²SCAN's own valence band, and would leave the gap if it moved with that edge to HSE06's. By this method, the last hole at a charge of +2 is bound hardly more deeply, if at all, than one that traps itself in the perfect crystal, which gains 0.43 eV with its self-interaction avoided. So it may belong or pass to the host, and that charge may not be stable. By this method, the last electron at a charge of −1 and −3 is bound hardly more deeply, if at all, than one that traps itself in the perfect crystal, which gains 0.66 eV with its self-interaction avoided. So it may belong or pass to the host, and those charges may not be stable. Only the nearest neighbours are listed, so longer bonds may be left out. HSE06 often makes so wide a gap too narrow, by a few tenths of an eV or, in the widest, by over 2 eV, so levels may lie further from one edge or both than is given, and one just inside the true gap may be missed. The edges' error also passes into the formation energies of charged states, and of those with a shallow or localised carrier."]}, "run_times": {"this_property": ["Our DFT code, r²SCAN single point (48 atoms, 18 k-points): 12 s on 16 vCPUs (Intel Xeon).", "Our DFT code, HSE06 single point with band energies (48 atoms, 8 k-points, bands at 1 k-point): 92 s on 16 vCPUs (AMD EPYC).", "Our DFT code, r²SCAN single point with band energies (48 atoms, 36 k-points, bands at 4 k-points): 18 s on 16 vCPUs (Intel Xeon).", "Our DFT code, r²SCAN DFPT Γ-point phonons, permittivity and Born charges with their ground state (48 atoms, 18 k-points, further k-points of its own for the field's response): 2.3 min on 16 vCPUs (AMD EPYC).", "pydefect, finite-size charge corrections, 45 runs: 2 to 5 s each on 4 vCPUs, summing to 1.7 min.", "Our DFT code, r²SCAN single point, 8 runs (96 atoms, 1 k-point): from 25 s to 2.4 min (spin-polarised, charged cell) on 4 vCPUs (Intel Xeon), summing to 11 min.", "Its runs, timed or not, include those on the perfect crystal, and any on an element, but not those behind its hull of competing phases."]}}